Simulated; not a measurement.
{"molecule": "ScCl2(OEt)", "what": "The cross section and rate for the ionisation of dichloro(ethoxo)scandium by electrons, with its polarisability, in the gas", "formula": "C2H5Cl2OSc", "ligands": {"OEt": "ethoxo"}, "about": "Each species is calculated as one molecule in vacuum, in its lowest form found. Molecules are chosen to fill series, and some have never been made.", "series": ["The ions of MCl2(OEt), in the gas", "The ions of ScCl2X, in the gas", "The ions of ScCl₃₋ₙ(OEt)ₙ, in the gas"], "method": {"structure": "The lowest form found of the neutral, a singlet, from starts that the learned potential OrbMol-v2 proposed. It was relaxed in ωB97X-D3(BJ), in PySCF.", "cross_section": "The binary-encounter-Bethe (BEB) model of Kim and Rudd (Phys. Rev. A 50, 3954), a formula with no fitted constant, on the binding and kinetic energies of Hartree–Fock orbitals from PySCF 2.15.1. Those are in def2-TZVP. The level with the largest share (60%) of the orbital that ωB97X-D3(BJ)'s ion lacks is moved to ωB97M-V's vertical ionisation energy, as is any that lies above that, and the others keep Hartree–Fock's energies, which are often too deep. The rates depend strongly on those levels, so they're rougher than the peak. It's the total over all the ions that a collision gives, but leaves out excitation followed by autoionisation. Orbitals of like energies are listed together. Atoms beyond Ne have that basis uncontracted, and SBKJC core potentials, after Huo and Kim (Chem. Phys. Lett. 319, 576). Ionisation from those cores is left out.", "on_G₀W₀'s_levels": "The same sum, on ωB97X-D3(BJ)'s orbitals in that basis, with their binding energies from PySCF's G₀W₀ (density-fitted, by analytic continuation), and with no level moved. Each estimates a band of the photoelectron spectrum, without spin–orbit coupling, though beyond about 20 eV a real band often breaks up into satellites. Levels that DFT puts deeper than 40 eV only keep DFT's energies, and are marked so. A level's make-up is Löwdin's, in the free atoms' orbitals.", "dipole_and_polarisability": "ωB97M-V without its VV10 term, in PySCF, with all electrons in x2c-TZVPPall and diffuse functions. The polarisability is the electronic part alone, from the dipole in small static fields."}, "checks_against_measurements": ["On 1 measured peak cross section of a transition metal's compound, BEB on Hartree–Fock's levels is off by 0.30 Å² (2.0%), but that is too few to judge. BEB on G₀W₀'s levels is off by 9.7%.", "The rates, and the cross sections away from the peak, aren't checked.", "On 23 measured first photoelectron bands of transition metals' compounds (mostly closed shells), G₀W₀ is off by a mean of 0.25 eV (2.6%) and at most 0.7 eV, which passes the limit of 5% that was set beforehand. Their deeper levels aren't checked.", "On 16 measured polarisabilities (of hydrides, halides, three metallocenes and OsO4), ωB97M-V is off by a mean of 0.31 Å³ (3.6%), which passes the limit of 6% that was set beforehand, as do its trends. It had no case like this one, so this counts as unchecked."], "vertical_ionisation_energy_eV": {"ωB97M-V": 10.67, "PBE0-D3(BJ)": 10.21, "r²SCAN-D4": 9.87, "B2GP-PLYP-D3(BJ)": 10.83, "CCSD(T)": 10.87}, "Hartree–Fock_orbitals_[binding_eV,kinetic_eV,electrons]": [[11.9, 31.3, 2, "moved to the ionisation energy"], [12.4, 23.4, 6], [12.5, 41.3, 4], [13.2, 29.1, 2], [13.6, 25.3, 2], [14.8, 31.7, 2], [14.8, 35.3, 2], [16.2, 44.3, 2], [17.7, 44.5, 2], [17.9, 30.0, 2], [23.0, 40.9, 2], [27.6, 40.7, 2], [28.5, 15.7, 4], [35.9, 71.2, 2], [45.8, 56.7, 6], [73.4, 32.5, 2], [306.3, 436.0, 4], [559.3, 794.4, 2]], "BEB_cross_section_Å²": {"12 eV": 0.153, "15 eV": 1.79, "20 eV": 5.49, "30 eV": 10.6, "50 eV": 14.9, "70 eV": 15.9, "100 eV": 15.5, "200 eV": 12.4, "500 eV": 7.34, "1000 eV": 4.46}, "its_peak": {"eV": 76, "Å²": 15.9}, "BEB_rate_coefficient_for_Maxwellian_electrons_m³_per_s": {"kT = 2 eV": {"value": 2.4e-16, "with_the_methods'_highest_and_lowest_ionisation_energies": [2.3e-16, 2.9e-16]}, "kT = 3 eV": {"value": 2.5e-15, "with_the_methods'_highest_and_lowest_ionisation_energies": [2.4e-15, 2.7e-15]}, "kT = 5 eV": {"value": 1.9e-14, "with_the_methods'_highest_and_lowest_ionisation_energies": [1.8e-14, 2e-14]}, "kT = 10 eV": {"value": 1e-13, "with_the_methods'_highest_and_lowest_ionisation_energies": [1e-13, 1.1e-13]}}, "on_G₀W₀'s_levels": {"G₀W₀_levels_[binding_eV,kinetic_eV,electrons,make-up]": [[11.0, 39.3, 2, "51% Cl 3p, 33% O 2p"], [11.4, 43.7, 2, "42% O 2p, 31% Cl 3p"], [11.6, 31.8, 4, "65% Cl 3p"], [11.7, 23.3, 4, "88% Cl 3p"], [12.3, 31.3, 2, "73% Cl 3p"], [12.6, 26.5, 2, "86% Cl 3p"], [14.0, 33.9, 4, "47% C 2p, 34% H 1s"], [14.9, 43.8, 2, "51% C 2p, 33% O 2p"], [16.3, 45.8, 2, "39% O 2p, 36% C 2p"], [16.7, 29.2, 2, "57% C 2p, 23% H 1s"], [20.8, 42.4, 2, "31% C 2s, 30% H 1s"], [23.9, 15.9, 4, "90% Cl 3s"], [24.4, 42.4, 2, "49% C 2s, 26% H 1s"], [30.6, 70.9, 2, "61% O 2s"], [39.9, 55.9, 2, "98% Sc 3p"], [40.2, 56.2, 4, "97% Sc 3p", "DFT's"], [63.0, 32.2, 2, "98% Sc 3s", "DFT's"], [280.5, 435.5, 4, "99% C 1s", "DFT's"], [523.2, 793.8, 2, "100% O 1s", "DFT's"]], "BEB_cross_section_Å²": {"12 eV": 0.266, "15 eV": 2.55, "20 eV": 6.69, "30 eV": 12.3, "50 eV": 16.9, "70 eV": 17.8, "100 eV": 17.4, "200 eV": 13.8, "500 eV": 8.07, "1000 eV": 4.89}, "its_peak": {"eV": 74, "Å²": 17.9}, "BEB_rate_coefficient_for_Maxwellian_electrons_m³_per_s": {"kT = 2 eV": 3.3e-16, "kT = 3 eV": 3.2e-15, "kT = 5 eV": 2.3e-14, "kT = 10 eV": 1.2e-13}, "agreement": "Its first level, at 11.02 eV, is 3% above ωB97M-V's vertical ionisation energy. Its peak is 12% above that on Hartree–Fock's levels, and its rate at kT = 3 eV is 32% above theirs."}, "in_ωB97M-V": {"dipole_moment_D": 3.59, "mean_polarisability_Å³": 13.7}, "atoms_in_ωB97X-D3(BJ)_Å": "Sc 0.000 0.000 0.000; Cl 0.565 -0.253 2.219; Cl 1.438 0.898 -1.559; C -2.656 -2.182 -2.028; C -2.869 -1.050 -1.037; O -1.637 -0.568 -0.555; H -2.133 -3.015 -1.551; H -2.063 -1.839 -2.879; H -3.617 -2.547 -2.399; H -3.468 -1.391 -0.185; H -3.403 -0.221 -1.514", "run_times": ["ωB97X-D3(BJ) relaxations of a neutral species, with its vibrations, and its single points in four functionals and with spin–orbit coupling, and its ions at that structure, its Hartree–Fock orbitals and its dipole in small fields, in PySCF (11 atoms): 762 s on 8 vCPUs (AMD EPYC).", "ωB97X-D3(BJ) single points of a neutral and its cation, with the neutral's Hartree–Fock orbitals and G0W0 levels, in PySCF (11 atoms): 96 s on 4 vCPUs (Intel Xeon)."]}